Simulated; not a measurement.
{"formula": "Rb2Hg3Te4", "space_group": "Pbcn", "property": "core-level binding energy in X-ray photoemission", "of": {"line": "Rb 3d5/2"}, "method": {"name": "HSE06 without the valence electrons' spin–orbit coupling, with a core electron taken out of one atom in a supercell of 72 atoms, and the valence electrons relaxed (ΔSCF)", "program": "dft", "known_error": "In our tests without moments, this calculation in HSE06 put 15 measured lines of elements past Ti too low by 0.4 to 2.8 eV, so only differences between one element's crystals should be set against measurements."}, "notes": ["The hole leaves the supercell charged. The DFT code adds 0.20 eV for its periodic images, with the electrons' permittivity of 6.5 to 8.6 that it gives in r²SCAN.", "Counted from the valence band's top, an energy tells as much of that top as of the atom's charge, and a spectrum that is counted from the Fermi level would lie higher.", "If the valence band's top is mainly of the p states of Te, spin–orbit coupling would raise it, and the energy with it, by tenths of an eV.", "The energies are the calculation's own, with no measured line to set their scale. In the supercell, the DFT code's search for a lower state of the electrons was off. Satellites, vibrations and surfaces are left out.", "The remaining notes are on the crystal's structure and ground state.", "The gap in r²SCAN+rVV10 is typically 20 to 30% too narrow, by our tests.", "With spin–orbit coupling a gap in r²SCAN+rVV10 is usually too narrow, so it needn't be nearer the real one than the gap without."], "caution": "The crystal's structure or ground state is in some doubt; see the notes after the results.", "values": {"binding_energy_from_the_valence_band_top_eV": 108.41, "counted_from": "the valence band's top"}, "structure": {"cell": {"a": 12.15, "b": 7.313, "c": 14.435}, "sites": [["Rb", "8d", 0.1341, 0.1581, 0.0444], ["Hg", "4c", 0, 0.3958, 0.25], ["Hg", "8d", 0.1548, 0.1598, 0.7519], ["Te", "8d", 0.0762, 0.3602, 0.6085], ["Te", "8d", 0.1554, 0.1652, 0.3439]], "relaxed_in": "r²SCAN+rVV10", "starting_structure": "a calculated one from the Materials Project"}, "ground_state": {"method": "r²SCAN+rVV10", "program": "dft", "energy_above_hull_meV_per_atom": 0, "magnetic_order": "none"}, "notes_on_the_results": {"notes": ["The same calculation in plain r²SCAN gives 109.98 eV. Part of that difference is the core's own, and alike in all of the element's crystals.", "The remaining notes are on the crystal's structure and ground state.", "The ground state's band edges weren't searched for again with spin–orbit coupling, so its gap with that may be too wide."]}, "run_times": {"this_property": ["HSE06 single point (36 atoms, 8 k-points): 2.9 min on 16 vCPUs (Intel Xeon).", "r²SCAN DFPT permittivity and Born charges with their ground state (36 atoms, 16 k-points, 45-point k-mesh for the density and further k-points of its own for the field's response): 7.7 min on 16 vCPUs (Intel Xeon).", "pydefect, image-charge correction: 2 s on 4 vCPUs (AMD EPYC).", "HSE06 ΔSCF core-level binding energy from a ground state and a spin-polarised core-hole run (72 atoms, 4 k-points): 3.0 h on 32 vCPUs (Intel Xeon).", "r²SCAN+rVV10 single point (36 atoms, 8 k-points): 50 s on 4 vCPUs (Intel Xeon).", "r²SCAN single point (36 atoms, 8 k-points): 46 s on 4 vCPUs (Intel Xeon).", "r²SCAN ΔSCF core-level binding energy from a ground state and a spin-polarised core-hole run (72 atoms, 4 k-points): 6.3 min on 16 vCPUs (Intel Xeon).", "Together these used 102 vCPU-hours."]}}